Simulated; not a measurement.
{"material": "monolayer ZrNCl on Ag(110)", "family": "contacts to monolayer semiconductors", "design": {"channel": "ZrNCl", "contact": "Ag", "face": "(110)"}, "system": "monolayer ZrNCl on Ag(110)", "channel": "ZrNCl", "contact": "Ag", "contact_structure": "fcc", "contact_face": "(110)", "method": "One unstrained sheet on a slab of the contact, relaxed in r²SCAN+rVV10 by our DFT code, with 0.1 eV of Gaussian smearing, from a structure that the learned potential PET-MAD had chosen and relaxed. The free sheet's HSE06 band edges, with spin–orbit shifts from r²SCAN in VASP, are placed by the electrostatic potential at the sheet's innermost atoms. The values are the cells' weighted mean.", "check_against_measurements": {"summary": "Against published spectra of 18 monolayers on clean conductors (such as those of Bruix et al.), hole barriers were 0.20 eV off (root mean square, and 0.64 at worst), and the change from one channel to another 0.13 eV off, while three monolayer transistors' electron barriers (Xing et al. and Liu et al.) were 0.16 to 0.63 eV under the calculated ones. The change from one contact to another is much less sure: in those spectra it was 0.23 eV off, no better than predicting no change (0.20), and in devices, mostly of thicker flakes that were calculated as one sheet, it was 0.34 eV off against 0.42, a gain that rests on one laboratory's series, with only 5 of 14 large calculated changes measured at half their size or more. One more measured contact gave no result, as its relaxation didn't settle. A later comparison, with one spectrum each of MoSSe, WSSe, PtTe₂, phosphorene, arsenene and PbI₂ (such as that of Sakano et al.), was worse: their hole barriers were 0.38 eV off (0.73 for phosphorene), and a change of channel 0.41 eV, against 0.73 for predicting none. Beyond those, only the dichalcogenides of Mo and W, PtSe₂, InSe and GaSe were compared. The other properties, the metallic compounds and most of the other contacts weren't.", "properties": {"electron barrier": {"bar": "missed, with an error of 0.23 eV in a change of contact in spectra, against 0.20 for predicting no change, though it met the bar in devices and, over all the spectra, for a change of channel", "least_change_taken_as_resolved": "0.45 eV"}, "hole barrier": {"bar": "missed, with an error of 0.23 eV in a change of contact in spectra, against 0.20 for predicting no change, though it met the bar in devices and, over all the spectra, for a change of channel", "least_change_taken_as_resolved": "0.45 eV"}}, "failed": {"a barrier's change between two contacts, against spectra": "an error in a change of 0.23 eV, against a bar of 0.40 and 0.20 for predicting no change, though it beat that against devices"}}, "limits": "This is an ideal, clean and static contact to an undoped sheet, unlike a metal that is evaporated straight onto one. The free sheet's edges are moved rigidly, which leaves out the contact's screening of the gap and the mixing of their states. Barriers read from transistors can be far lower. Only pure Fe, Co and Ni have spin, and no charge density wave is looked for, though a contact's free top layer can relax into one. The sheet can shift one thin slab's work function by up to about 0.3 eV.", "definitions": "The electron barrier is the sheet's conduction edge less the Fermi level, and the hole barrier the Fermi level less its valence edge. The spacing is between the two facing planes of atoms. The work of separation parts the two without letting either relax.", "free_sheet": {"structure": "β", "lattice_A": [3.604, 3.604], "ionisation_energy_eV": 7.379, "electron_affinity_eV": 4.498}, "values": {"electron_barrier_eV": 0.096, "hole_barrier_eV": 2.785, "work_function_of_slab_underside_eV": 4.189, "vacuum_level_change_on_adding_sheet_eV": 0.497, "rigid_work_of_separation_J_per_m2": 0.467, "spacing_between_outer_planes_A": 2.696}, "cells": [{"contact_thickness": "6 planes", "contact_strains": [-0.0022, -0.0407], "area_A2": 134.96, "weight": 0.5, "values": {"electron_barrier_eV": 0.101, "hole_barrier_eV": 2.78, "work_function_of_slab_underside_eV": 4.206, "vacuum_level_change_on_adding_sheet_eV": 0.483, "rigid_work_of_separation_J_per_m2": 0.45, "spacing_between_outer_planes_A": 2.709}, "largest_force_eV_per_A": 0.006, "structure_from_learned_potential": {"cell_A": [[-1.802, 9.363, 0.0], [-14.415, 0.0, 0.0], [0.0, 0.0, 30.361]], "symbols": ["Zr", "Zr", "N", "N", "Cl", "Cl", "Zr", "Zr", "N", "N", "Cl", "Cl", "Zr", "Zr", "N", "N", "Cl", "Cl", "Zr", "Zr", "N", "N", "Cl", "Cl", "Zr", "Zr", "N", "N", "Cl", "Cl", "Zr", "Zr", "N", "N", "Cl", "Cl", "Zr", "Zr", "N", "N", "Cl", "Cl", "Zr", "Zr", "N", "N", "Cl", "Cl", "Zr", "Zr", "N", "N", "Cl", "Cl", "Zr", "Zr", "N", "N", "Cl", "Cl", "Zr", "Zr", "N", "N", "Cl", "Cl", "Zr", "Zr", "N", "N", "Cl", "Cl", "Ag", "Ag", "Ag", "Ag", "Ag", "Ag", "Ag", "Ag", "Ag", "Ag", "Ag", "Ag", "Ag", "Ag", "Ag", "Ag", "Ag", "Ag", "Ag", "Ag", "Ag", "Ag", "Ag", "Ag", "Ag", "Ag", "Ag", "Ag", "Ag", "Ag", "Ag", "Ag", "Ag", "Ag", "Ag", "Ag", "Ag", "Ag", "Ag", "Ag", "Ag", "Ag", "Ag", "Ag", "Ag", "Ag", "Ag", "Ag", "Ag", "Ag", "Ag", "Ag", "Ag", "Ag", "Ag", "Ag", "Ag", "Ag", "Ag", "Ag", "Ag", "Ag", "Ag", "Ag", "Ag", "Ag", "Ag", "Ag", "Ag", "Ag", "Ag", "Ag"], "positions_A": [[-17.447, 5.76, 21.558], [-15.651, 6.798, 18.948], [-17.451, 5.76, 19.363], [-15.648, 6.798, 21.094], [-17.452, 7.839, 23.357], [-17.447, 7.846, 17.06], [-19.246, 8.882, 21.559], [-17.448, 9.919, 18.944], [-19.25, 8.88, 19.361], [-17.448, 9.918, 21.093], [-19.254, 10.96, 23.357], [-19.244, 10.962, 17.055], [-21.047, 12.003, 21.56], [-19.248, 13.042, 18.947], [-21.051, 11.999, 19.362], [-19.25, 13.041, 21.093], [-21.056, 14.082, 23.358], [-21.054, 14.077, 17.065], [-13.848, 5.761, 21.561], [-12.049, 6.8, 18.96], [-13.845, 5.761, 19.364], [-12.044, 6.802, 21.098], [-13.849, 7.841, 23.358], [-13.837, 7.84, 17.062], [-15.648, 8.88, 21.559], [-13.853, 9.924, 18.955], [-15.645, 8.878, 19.362], [-13.847, 9.922, 21.096], [-15.651, 10.961, 23.358], [-15.641, 10.957, 17.067], [-17.449, 12.0, 21.558], [-15.655, 13.043, 18.954], [-17.449, 11.998, 19.363], [-15.649, 13.042, 21.095], [-17.453, 14.081, 23.357], [-17.45, 14.082, 17.076], [-10.242, 5.763, 21.565], [-8.439, 6.804, 18.964], [-10.242, 5.76, 19.365], [-8.44, 6.802, 21.098], [-10.245, 7.84, 23.361], [-10.243, 7.84, 17.075], [-12.047, 8.883, 21.564], [-10.244, 9.924, 18.968], [-12.046, 8.883, 19.361], [-10.243, 9.921, 21.1], [-12.047, 10.961, 23.361], [-12.048, 10.967, 17.066], [-13.849, 12.003, 21.564], [-12.047, 13.041, 18.967], [-13.847, 12.004, 19.364], [-12.044, 13.042, 21.101], [-13.849, 14.083, 23.36], [-13.843, 14.09, 17.072], [-6.634, 5.763, 21.562], [-4.832, 6.801, 18.951], [-6.637, 5.761, 19.362], [-4.836, 6.8, 21.094], [-6.642, 7.84, 23.359], [-6.65, 7.843, 17.064], [-8.437, 8.884, 21.565], [-6.632, 9.921, 18.956], [-8.44, 8.885, 19.364], [-6.637, 9.92, 21.096], [-8.443, 10.961, 23.36], [-8.454, 10.966, 17.076], [-10.24, 12.005, 21.567], [-8.435, 13.043, 18.961], [-10.242, 12.002, 19.368], [-8.438, 13.042, 21.097], [-10.244, 14.083, 23.36], [-10.248, 14.079, 17.089], [-0.011, 0.001, 14.467], [-1.65, 2.354, 14.453], [-4.794, 0.0, 14.441], [-3.297, 4.694, 14.453], [-6.438, 2.353, 14.426], [-9.616, -0.002, 14.411], [-4.948, 7.024, 14.438], [-8.091, 4.694, 14.406], [-11.278, 2.334, 14.42], [-9.756, 7.023, 14.409], [-12.94, 4.664, 14.428], [-14.585, 7.007, 14.453], [-12.029, -0.013, 12.999], [-13.676, 2.33, 12.991], [-2.396, 0.005, 13.0], [-0.908, 4.682, 12.992], [-4.045, 2.341, 13.0], [-7.2, 0.007, 12.992], [-2.549, 7.029, 12.999], [-5.693, 4.682, 12.988], [-8.856, 2.345, 12.995], [-7.349, 7.028, 12.986], [-10.516, 4.679, 12.995], [-12.176, 7.013, 12.997], [-9.61, 0.0, 11.466], [-11.261, 2.341, 11.466], [-14.415, 0.0, 11.466], [-12.913, 4.681, 11.466], [-1.652, 2.341, 11.466], [-4.805, 0.0, 11.466], [-14.565, 7.022, 11.466], [-3.303, 4.681, 11.466], [-6.456, 2.341, 11.466], [-4.955, 7.022, 11.466], [-8.108, 4.681, 11.466], [-9.76, 7.022, 11.466], [-7.207, 0.0, 9.959], [-8.859, 2.341, 9.959], [-12.012, 0.0, 9.959], [-10.511, 4.681, 9.959], [-13.664, 2.341, 9.959], [-2.402, 0.0, 9.959], [-12.162, 7.022, 9.959], [-15.316, 4.681, 9.959], [-4.054, 2.341, 9.959], [-2.553, 7.022, 9.959], [-5.706, 4.681, 9.959], [-7.357, 7.022, 9.959], [-4.805, 0.0, 8.417], [-6.456, 2.341, 8.417], [-9.61, 0.0, 8.417], [-8.108, 4.681, 8.417], [-11.261, 2.341, 8.417], [0.0, 0.0, 8.417], [-9.76, 7.022, 8.417], [-12.913, 4.681, 8.417], [-1.652, 2.341, 8.417], [-14.565, 7.022, 8.417], [-3.303, 4.681, 8.417], [-4.955, 7.022, 8.417], [-2.402, 0.0, 7.0], [-4.054, 2.341, 7.0], [-7.207, 0.0, 7.0], [-5.706, 4.681, 7.0], [-8.859, 2.341, 7.0], [-12.012, 0.0, 7.0], [-7.357, 7.022, 7.0], [-10.511, 4.681, 7.0], [-13.664, 2.341, 7.0], [-12.162, 7.022, 7.0], [-15.316, 4.681, 7.0], [-2.553, 7.022, 7.0]]}, "structure_after_dft": {"cell_A": [[-1.802, 9.363, 0.0], [-14.415, 0.0, 0.0], [0.0, 0.0, 30.361]], "symbols": ["Zr", "Zr", "N", "N", "Cl", "Cl", "Zr", "Zr", "N", "N", "Cl", "Cl", "Zr", "Zr", "N", "N", "Cl", "Cl", "Zr", "Zr", "N", "N", "Cl", "Cl", "Zr", "Zr", "N", "N", "Cl", "Cl", "Zr", "Zr", "N", "N", "Cl", "Cl", "Zr", "Zr", "N", "N", "Cl", "Cl", "Zr", "Zr", "N", "N", "Cl", "Cl", "Zr", "Zr", "N", "N", "Cl", "Cl", "Zr", "Zr", "N", "N", "Cl", "Cl", "Zr", "Zr", "N", "N", "Cl", "Cl", "Zr", "Zr", "N", "N", "Cl", "Cl", "Ag", "Ag", "Ag", "Ag", "Ag", "Ag", "Ag", "Ag", "Ag", "Ag", "Ag", "Ag", "Ag", "Ag", "Ag", "Ag", "Ag", "Ag", "Ag", "Ag", "Ag", "Ag", "Ag", "Ag", "Ag", "Ag", "Ag", "Ag", "Ag", "Ag", "Ag", "Ag", "Ag", "Ag", "Ag", "Ag", "Ag", "Ag", "Ag", "Ag", "Ag", "Ag", "Ag", "Ag", "Ag", "Ag", "Ag", "Ag", "Ag", "Ag", "Ag", "Ag", "Ag", "Ag", "Ag", "Ag", "Ag", "Ag", "Ag", "Ag", "Ag", "Ag", "Ag", "Ag", "Ag", "Ag", "Ag", "Ag", "Ag", "Ag", "Ag", "Ag"], "positions_A": [[-17.452, 5.758, 21.543], [-15.653, 6.796, 18.94], [-17.453, 5.759, 19.363], [-15.652, 6.798, 21.093], [-17.452, 7.839, 23.349], [-17.452, 7.841, 17.078], [-19.252, 8.879, 21.543], [-17.452, 9.918, 18.939], [-19.253, 8.88, 19.362], [-17.452, 9.918, 21.092], [-19.254, 10.96, 23.349], [-19.248, 10.963, 17.077], [-21.053, 12.001, 21.544], [-19.252, 13.041, 18.94], [-21.054, 12.0, 19.362], [-19.254, 13.04, 21.093], [-21.056, 14.081, 23.35], [-21.054, 14.081, 17.08], [-13.851, 5.758, 21.543], [-12.05, 6.798, 18.948], [-13.85, 5.758, 19.363], [-12.048, 6.8, 21.095], [-13.85, 7.84, 23.349], [-13.845, 7.833, 17.078], [-15.652, 8.878, 21.542], [-13.854, 9.921, 18.944], [-15.65, 8.877, 19.361], [-13.85, 9.92, 21.093], [-15.651, 10.96, 23.349], [-15.648, 10.953, 17.079], [-17.453, 11.999, 21.542], [-15.656, 13.04, 18.943], [-17.453, 11.998, 19.362], [-15.652, 13.04, 21.094], [-17.453, 14.08, 23.349], [-17.454, 14.081, 17.084], [-10.246, 5.76, 21.545], [-8.442, 6.802, 18.951], [-10.246, 5.758, 19.362], [-8.444, 6.801, 21.096], [-10.246, 7.84, 23.35], [-10.246, 7.834, 17.079], [-12.05, 8.88, 21.543], [-10.246, 9.922, 18.954], [-12.049, 8.88, 19.358], [-10.247, 9.921, 21.097], [-12.048, 10.96, 23.35], [-12.052, 10.962, 17.075], [-13.852, 12.0, 21.544], [-12.049, 13.04, 18.954], [-13.851, 12.001, 19.361], [-12.049, 13.041, 21.098], [-13.85, 14.082, 23.349], [-13.85, 14.084, 17.082], [-6.64, 5.761, 21.544], [-4.836, 6.8, 18.943], [-6.64, 5.761, 19.361], [-4.839, 6.799, 21.094], [-6.642, 7.84, 23.35], [-6.646, 7.843, 17.077], [-8.442, 8.881, 21.545], [-6.637, 9.92, 18.947], [-8.444, 8.883, 19.362], [-6.64, 9.92, 21.095], [-8.443, 10.961, 23.35], [-8.448, 10.963, 17.085], [-10.245, 12.002, 21.546], [-8.439, 13.042, 18.95], [-10.245, 12.002, 19.364], [-8.442, 13.042, 21.096], [-10.245, 14.082, 23.35], [-10.246, 14.079, 17.092], [-0.004, 0.002, 14.392], [-1.656, 2.344, 14.39], [-4.795, -0.002, 14.371], [-3.302, 4.685, 14.386], [-6.448, 2.342, 14.365], [-9.616, -0.002, 14.35], [-4.948, 7.024, 14.373], [-8.103, 4.685, 14.352], [-11.266, 2.335, 14.362], [-9.762, 7.024, 14.357], [-12.919, 4.675, 14.373], [-14.568, 7.02, 14.384], [-12.024, -0.004, 12.958], [-13.672, 2.338, 12.965], [-2.396, 0.003, 12.962], [-0.904, 4.681, 12.968], [-4.048, 2.342, 12.961], [-7.202, 0.002, 12.956], [-2.548, 7.024, 12.965], [-5.7, 4.682, 12.958], [-8.856, 2.342, 12.954], [-7.354, 7.024, 12.956], [-10.514, 4.68, 12.955], [-12.17, 7.017, 12.955], [-9.61, 0.0, 11.444], [-11.261, 2.341, 11.444], [-14.415, 0.0, 11.444], [-12.913, 4.681, 11.444], [-1.652, 2.341, 11.444], [-4.805, 0.0, 11.444], [-14.565, 7.022, 11.444], [-3.303, 4.681, 11.444], [-6.456, 2.341, 11.444], [-4.955, 7.022, 11.444], [-8.108, 4.681, 11.444], [-9.76, 7.022, 11.444], [-7.207, 0.0, 9.975], [-8.859, 2.341, 9.975], [-12.012, 0.0, 9.975], [-10.511, 4.681, 9.975], [-13.664, 2.341, 9.975], [-2.402, 0.0, 9.975], [-12.162, 7.022, 9.975], [-15.316, 4.681, 9.975], [-4.054, 2.341, 9.975], [-2.553, 7.022, 9.975], [-5.706, 4.681, 9.975], [-7.357, 7.022, 9.975], [-4.805, 0.0, 8.446], [-6.456, 2.341, 8.446], [-9.61, 0.0, 8.446], [-8.108, 4.681, 8.446], [-11.261, 2.341, 8.446], [0.0, 0.0, 8.446], [-9.76, 7.022, 8.446], [-12.913, 4.681, 8.446], [-1.652, 2.341, 8.446], [-14.565, 7.022, 8.446], [-3.303, 4.681, 8.446], [-4.955, 7.022, 8.446], [-2.402, 0.0, 7.046], [-4.054, 2.341, 7.046], [-7.207, 0.0, 7.046], [-5.706, 4.681, 7.046], [-8.859, 2.341, 7.046], [-12.012, 0.0, 7.046], [-7.357, 7.022, 7.046], [-10.511, 4.681, 7.046], [-13.664, 2.341, 7.046], [-12.162, 7.022, 7.046], [-15.316, 4.681, 7.046], [-2.553, 7.022, 7.046]]}}, {"contact_thickness": "7 planes", "contact_strains": [-0.0022, -0.0407], "area_A2": 134.96, "weight": 0.5, "values": {"electron_barrier_eV": 0.091, "hole_barrier_eV": 2.791, "work_function_of_slab_underside_eV": 4.171, "vacuum_level_change_on_adding_sheet_eV": 0.511, "rigid_work_of_separation_J_per_m2": 0.483, "spacing_between_outer_planes_A": 2.684}, "largest_force_eV_per_A": 0.007, "structure_from_learned_potential": {"cell_A": [[-1.802, 9.363, 0.0], [-14.415, 0.0, 0.0], [0.0, 0.0, 31.871]], "symbols": ["Zr", "Zr", "N", "N", "Cl", "Cl", "Zr", "Zr", "N", "N", "Cl", "Cl", "Zr", "Zr", "N", "N", "Cl", "Cl", "Zr", "Zr", "N", "N", "Cl", "Cl", "Zr", "Zr", "N", "N", "Cl", "Cl", "Zr", "Zr", "N", "N", "Cl", "Cl", "Zr", "Zr", "N", "N", "Cl", "Cl", "Zr", "Zr", "N", "N", "Cl", "Cl", "Zr", "Zr", "N", "N", "Cl", "Cl", "Zr", "Zr", "N", "N", "Cl", "Cl", "Zr", "Zr", "N", "N", "Cl", "Cl", "Zr", "Zr", "N", "N", "Cl", "Cl", "Ag", "Ag", "Ag", "Ag", "Ag", "Ag", "Ag", "Ag", "Ag", "Ag", "Ag", "Ag", "Ag", "Ag", "Ag", "Ag", "Ag", "Ag", "Ag", "Ag", "Ag", "Ag", "Ag", "Ag", "Ag", "Ag", "Ag", "Ag", "Ag", "Ag", "Ag", "Ag", "Ag", "Ag", "Ag", "Ag", "Ag", "Ag", "Ag", "Ag", "Ag", "Ag", "Ag", "Ag", "Ag", "Ag", "Ag", "Ag", "Ag", "Ag", "Ag", "Ag", "Ag", "Ag", "Ag", "Ag", "Ag", "Ag", "Ag", "Ag", "Ag", "Ag", "Ag", "Ag", "Ag", "Ag", "Ag", "Ag", "Ag", "Ag", "Ag", "Ag", "Ag", "Ag", "Ag", "Ag", "Ag", "Ag", "Ag", "Ag", "Ag", "Ag", "Ag", "Ag"], "positions_A": [[-17.447, 5.76, 23.069], [-15.651, 6.798, 20.457], [-17.451, 5.76, 20.872], [-15.648, 6.798, 22.603], [-17.453, 7.839, 24.867], [-17.447, 7.846, 18.57], [-19.247, 8.882, 23.069], [-17.448, 9.919, 20.454], [-19.25, 8.88, 20.871], [-17.448, 9.918, 22.602], [-19.254, 10.96, 24.867], [-19.244, 10.962, 18.565], [-21.048, 12.003, 23.07], [-19.248, 13.042, 20.457], [-21.051, 11.998, 20.871], [-19.25, 13.041, 22.603], [-21.056, 14.082, 24.868], [-21.054, 14.077, 18.575], [-13.848, 5.761, 23.071], [-12.049, 6.8, 20.47], [-13.845, 5.76, 20.874], [-12.044, 6.802, 22.608], [-13.85, 7.84, 24.868], [-13.837, 7.84, 18.572], [-15.648, 8.88, 23.068], [-13.854, 9.924, 20.466], [-15.645, 8.877, 20.871], [-13.847, 9.922, 22.606], [-15.651, 10.96, 24.868], [-15.641, 10.957, 18.577], [-17.449, 12.0, 23.068], [-15.655, 13.043, 20.464], [-17.449, 11.998, 20.873], [-15.65, 13.042, 22.605], [-17.453, 14.081, 24.867], [-17.45, 14.082, 18.586], [-10.243, 5.763, 23.076], [-8.44, 6.804, 20.474], [-10.242, 5.76, 20.876], [-8.44, 6.802, 22.608], [-10.245, 7.84, 24.871], [-10.244, 7.84, 18.585], [-12.047, 8.883, 23.074], [-10.244, 9.924, 20.479], [-12.046, 8.883, 20.872], [-10.244, 9.921, 22.611], [-12.048, 10.961, 24.871], [-12.048, 10.967, 18.577], [-13.849, 12.003, 23.074], [-12.048, 13.041, 20.478], [-13.847, 12.004, 20.874], [-12.045, 13.042, 22.611], [-13.85, 14.083, 24.87], [-13.843, 14.09, 18.582], [-6.634, 5.763, 23.072], [-4.832, 6.801, 20.46], [-6.638, 5.761, 20.872], [-4.836, 6.8, 22.604], [-6.641, 7.84, 24.869], [-6.65, 7.843, 18.574], [-8.437, 8.884, 23.075], [-6.632, 9.921, 20.466], [-8.441, 8.885, 20.875], [-6.637, 9.92, 22.606], [-8.442, 10.961, 24.87], [-8.454, 10.966, 18.586], [-10.24, 12.005, 23.077], [-8.435, 13.042, 20.471], [-10.242, 12.003, 20.879], [-8.438, 13.042, 22.607], [-10.244, 14.083, 24.871], [-10.248, 14.079, 18.599], [-0.011, 0.0, 15.978], [-1.649, 2.355, 15.964], [-4.794, 0.001, 15.951], [-3.296, 4.694, 15.964], [-6.437, 2.354, 15.935], [-9.616, -0.003, 15.921], [-4.948, 7.024, 15.949], [-8.089, 4.695, 15.914], [-11.28, 2.332, 15.93], [-9.756, 7.023, 15.919], [-12.942, 4.662, 15.938], [-14.587, 7.004, 15.963], [-12.029, -0.014, 14.509], [-13.676, 2.328, 14.499], [-2.395, 0.005, 14.51], [-0.909, 4.681, 14.5], [-4.044, 2.341, 14.509], [-7.2, 0.008, 14.501], [-2.55, 7.029, 14.507], [-5.692, 4.683, 14.496], [-8.856, 2.344, 14.504], [-7.348, 7.028, 14.494], [-10.516, 4.679, 14.504], [-12.176, 7.012, 14.506], [-9.61, 0.0, 12.981], [-11.261, 2.341, 12.981], [-14.415, 0.0, 12.981], [-12.913, 4.681, 12.981], [-1.652, 2.341, 12.981], [-4.805, 0.0, 12.981], [-14.565, 7.022, 12.981], [-3.303, 4.681, 12.981], [-6.456, 2.341, 12.981], [-4.955, 7.022, 12.981], [-8.108, 4.681, 12.981], [-9.76, 7.022, 12.981], [-7.207, 0.0, 11.464], [-8.859, 2.341, 11.464], [-12.012, 0.0, 11.464], [-10.511, 4.681, 11.464], [-13.664, 2.341, 11.464], [-2.402, 0.0, 11.464], [-12.162, 7.022, 11.464], [-15.316, 4.681, 11.464], [-4.054, 2.341, 11.464], [-2.553, 7.022, 11.464], [-5.706, 4.681, 11.464], [-7.357, 7.022, 11.464], [-4.805, 0.0, 9.962], [-6.456, 2.341, 9.962], [-9.61, 0.0, 9.962], [-8.108, 4.681, 9.962], [-11.261, 2.341, 9.962], [0.0, 0.0, 9.962], [-9.76, 7.022, 9.962], [-12.913, 4.681, 9.962], [-1.652, 2.341, 9.962], [-14.565, 7.022, 9.962], [-3.303, 4.681, 9.962], [-4.955, 7.022, 9.962], [-2.402, 0.0, 8.415], [-4.054, 2.341, 8.415], [-7.207, 0.0, 8.415], [-5.706, 4.681, 8.415], [-8.859, 2.341, 8.415], [-12.012, 0.0, 8.415], [-7.357, 7.022, 8.415], [-10.511, 4.681, 8.415], [-13.664, 2.341, 8.415], [-12.162, 7.022, 8.415], [-15.316, 4.681, 8.415], [-2.553, 7.022, 8.415], [0.0, 0.0, 7.0], [-1.652, 2.341, 7.0], [-4.805, 0.0, 7.0], [-3.303, 4.681, 7.0], [-6.456, 2.341, 7.0], [-9.61, 0.0, 7.0], [-4.955, 7.022, 7.0], [-8.108, 4.681, 7.0], [-11.261, 2.341, 7.0], [-9.76, 7.022, 7.0], [-12.913, 4.681, 7.0], [-14.565, 7.022, 7.0]]}, "structure_after_dft": {"cell_A": [[-1.802, 9.363, 0.0], [-14.415, 0.0, 0.0], [0.0, 0.0, 31.871]], "symbols": ["Zr", "Zr", "N", "N", "Cl", "Cl", "Zr", "Zr", "N", "N", "Cl", "Cl", "Zr", "Zr", "N", "N", "Cl", "Cl", "Zr", "Zr", "N", "N", "Cl", "Cl", "Zr", "Zr", "N", "N", "Cl", "Cl", "Zr", "Zr", "N", "N", "Cl", "Cl", "Zr", "Zr", "N", "N", "Cl", "Cl", "Zr", "Zr", "N", "N", "Cl", "Cl", "Zr", "Zr", "N", "N", "Cl", "Cl", "Zr", "Zr", "N", "N", "Cl", "Cl", "Zr", "Zr", "N", "N", "Cl", "Cl", "Zr", "Zr", "N", "N", "Cl", "Cl", "Ag", "Ag", "Ag", "Ag", "Ag", "Ag", "Ag", "Ag", "Ag", "Ag", "Ag", "Ag", "Ag", "Ag", "Ag", "Ag", "Ag", "Ag", "Ag", "Ag", "Ag", "Ag", "Ag", "Ag", "Ag", "Ag", "Ag", "Ag", "Ag", "Ag", "Ag", "Ag", "Ag", "Ag", "Ag", "Ag", "Ag", "Ag", "Ag", "Ag", "Ag", "Ag", "Ag", "Ag", "Ag", "Ag", "Ag", "Ag", "Ag", "Ag", "Ag", "Ag", "Ag", "Ag", "Ag", "Ag", "Ag", "Ag", "Ag", "Ag", "Ag", "Ag", "Ag", "Ag", "Ag", "Ag", "Ag", "Ag", "Ag", "Ag", "Ag", "Ag", "Ag", "Ag", "Ag", "Ag", "Ag", "Ag", "Ag", "Ag", "Ag", "Ag", "Ag", "Ag"], "positions_A": [[-17.452, 5.758, 23.033], [-15.653, 6.796, 20.431], [-17.453, 5.759, 20.852], [-15.651, 6.798, 22.583], [-17.452, 7.839, 24.839], [-17.451, 7.842, 18.564], [-19.252, 8.88, 23.033], [-17.452, 9.918, 20.429], [-19.253, 8.88, 20.851], [-17.452, 9.919, 22.582], [-19.253, 10.96, 24.839], [-19.247, 10.963, 18.562], [-21.053, 12.001, 23.034], [-19.252, 13.041, 20.431], [-21.054, 12.0, 20.851], [-19.253, 13.04, 22.583], [-21.055, 14.082, 24.84], [-21.053, 14.082, 18.567], [-13.851, 5.758, 23.033], [-12.05, 6.798, 20.439], [-13.85, 5.758, 20.852], [-12.048, 6.8, 22.586], [-13.85, 7.84, 24.839], [-13.845, 7.834, 18.565], [-15.652, 8.878, 23.031], [-13.854, 9.921, 20.434], [-15.65, 8.877, 20.85], [-13.85, 9.92, 22.583], [-15.651, 10.96, 24.839], [-15.648, 10.952, 18.565], [-17.453, 11.999, 23.032], [-15.656, 13.04, 20.434], [-17.453, 11.998, 20.851], [-15.652, 13.04, 22.584], [-17.453, 14.081, 24.839], [-17.454, 14.081, 18.57], [-10.246, 5.76, 23.035], [-8.442, 6.802, 20.443], [-10.246, 5.759, 20.852], [-8.443, 6.801, 22.587], [-10.246, 7.84, 24.84], [-10.246, 7.834, 18.568], [-12.05, 8.88, 23.033], [-10.246, 9.922, 20.445], [-12.049, 8.88, 20.848], [-10.246, 9.92, 22.588], [-12.048, 10.96, 24.84], [-12.052, 10.962, 18.563], [-13.852, 12.0, 23.034], [-12.049, 13.039, 20.445], [-13.852, 12.001, 20.851], [-12.049, 13.04, 22.588], [-13.85, 14.082, 24.84], [-13.849, 14.084, 18.572], [-6.639, 5.761, 23.034], [-4.836, 6.8, 20.434], [-6.64, 5.761, 20.851], [-4.839, 6.8, 22.584], [-6.641, 7.84, 24.84], [-6.645, 7.844, 18.564], [-8.442, 8.882, 23.036], [-6.637, 9.92, 20.438], [-8.443, 8.883, 20.852], [-6.64, 9.92, 22.585], [-8.443, 10.961, 24.84], [-8.448, 10.963, 18.574], [-10.245, 12.002, 23.037], [-8.439, 13.042, 20.442], [-10.245, 12.002, 20.854], [-8.442, 13.042, 22.586], [-10.245, 14.082, 24.84], [-10.246, 14.079, 18.584], [-0.003, 0.002, 15.905], [-1.656, 2.344, 15.904], [-4.797, -0.004, 15.885], [-3.303, 4.685, 15.901], [-6.449, 2.342, 15.876], [-9.615, -0.001, 15.864], [-4.949, 7.022, 15.887], [-8.103, 4.685, 15.864], [-11.266, 2.337, 15.877], [-9.761, 7.023, 15.869], [-12.919, 4.676, 15.886], [-14.567, 7.02, 15.897], [-12.023, -0.003, 14.467], [-13.672, 2.339, 14.473], [-2.397, 0.002, 14.471], [-0.904, 4.682, 14.477], [-4.049, 2.341, 14.47], [-7.203, 0.002, 14.465], [-2.548, 7.024, 14.474], [-5.7, 4.681, 14.467], [-8.857, 2.342, 14.464], [-7.353, 7.023, 14.465], [-10.514, 4.68, 14.466], [-12.17, 7.018, 14.465], [-9.61, 0.0, 12.968], [-11.261, 2.341, 12.968], [-14.415, 0.0, 12.968], [-12.913, 4.681, 12.968], [-1.652, 2.341, 12.968], [-4.805, 0.0, 12.968], [-14.565, 7.022, 12.968], [-3.303, 4.681, 12.968], [-6.456, 2.341, 12.968], [-4.955, 7.022, 12.968], [-8.108, 4.681, 12.968], [-9.76, 7.022, 12.968], [-7.207, 0.0, 11.478], [-8.859, 2.341, 11.478], [-12.012, 0.0, 11.478], [-10.511, 4.681, 11.478], [-13.664, 2.341, 11.478], [-2.402, 0.0, 11.478], [-12.162, 7.022, 11.478], [-15.316, 4.681, 11.478], [-4.054, 2.341, 11.478], [-2.553, 7.022, 11.478], [-5.706, 4.681, 11.478], [-7.357, 7.022, 11.478], [-4.805, 0.0, 10.009], [-6.456, 2.341, 10.009], [-9.61, 0.0, 10.009], [-8.108, 4.681, 10.009], [-11.261, 2.341, 10.009], [0.0, 0.0, 10.009], [-9.76, 7.022, 10.009], [-12.913, 4.681, 10.009], [-1.652, 2.341, 10.009], [-14.565, 7.022, 10.009], [-3.303, 4.681, 10.009], [-4.955, 7.022, 10.009], [-2.402, 0.0, 8.484], [-4.054, 2.341, 8.484], [-7.207, 0.0, 8.484], [-5.706, 4.681, 8.484], [-8.859, 2.341, 8.484], [-12.012, 0.0, 8.484], [-7.357, 7.022, 8.484], [-10.511, 4.681, 8.484], [-13.664, 2.341, 8.484], [-12.162, 7.022, 8.484], [-15.316, 4.681, 8.484], [-2.553, 7.022, 8.484], [0.0, 0.0, 7.082], [-1.652, 2.341, 7.082], [-4.805, 0.0, 7.082], [-3.303, 4.681, 7.082], [-6.456, 2.341, 7.082], [-9.61, 0.0, 7.082], [-4.955, 7.022, 7.082], [-8.108, 4.681, 7.082], [-11.261, 2.341, 7.082], [-9.76, 7.022, 7.082], [-12.913, 4.681, 7.082], [-14.565, 7.022, 7.082]]}}], "notes_on_the_results": {"notes": ["in the slab's own method the sheet's conduction edge lies at −0.16 eV from the Fermi level, so with 0.1 eV of smearing electrons enter that band and hold the Fermi level there; the electron barrier uses HSE06's edge with its spin–orbit shift, which lies at +0.26 eV from that one"]}, "run_times": ["starting structure from the learned potential PET-MAD, 2 runs (144 to 156 atoms): 51 to 71 s each on 16 vCPUs (AMD EPYC).", "r²SCAN+rVV10 relaxation in our DFT code, 2 runs (144 to 156 atoms): 640 to 1,123 s each on 60 vCPUs (AMD EPYC, Intel Xeon).", "r²SCAN+rVV10 single point in our DFT code, 2 runs (144 to 156 atoms): 275 to 449 s each on 60 vCPUs (AMD EPYC, Intel Xeon).", "r²SCAN+rVV10 single points on the whole and its two parts in our DFT code, 2 runs (144 to 156 atoms): 237 to 303 s each on 60 vCPUs (AMD EPYC, Intel Xeon)."]}